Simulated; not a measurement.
{"formula": "Cs2MnP2O7", "space_group": "Pnma", "property": "phonon spectrum", "method": {"name": "harmonic phonons by finite displacements in r²SCAN+U", "program": "The DFT code for the forces and phonopy 4.13 for the interpolation, with our own scripts for the force constants and sums", "known_error": "In our tests of r²SCAN on magnetic insulators, mostly with a U, the highest optical frequency at Γ, without any longitudinal shift, was typically 1% from the measured one and at worst 35% (17 crystals), and the entropy, which lacks the spins' part, up to 22% too low (4)."}, "notes": ["The force constants are from frozen waves at 8 distinct wavevectors, on a superlattice that is at least 10 Å across.", "Its magnetic state has less symmetry than its space group, as has any distortion that comes with it, which can split modes, and where it makes two kinds of one named point, the softer is listed.", "The LO–TO splitting is from Born charges and ε∞ found by perturbation theory with PBEsol+U, on the crystal as relaxed in PBEsol+U, with a U of 3.9 eV on Mn, so the longitudinal modes and the highest frequency are less sure than the rest.", "The optical frequencies at Γ are without the shift of the longitudinal modes.", "The sums over the modes are given whether or not the crystal survives to each temperature, and leave out anharmonicity, thermal expansion and the spins' part.", "An instability between the calculated wavevectors could be missed, as could a weak one to a uniform strain.", "The Debye temperature is that of a Debye spectrum with the same mean frequency, and can lie far from the usual one, which rests on the sound waves.", "The dispersion's lines are in the reciprocal axes of the conventional cell, and run from Γ up to the wave that doubles the primitive cell. A point with * is interpolated, which is least sure for the lowest branches, and can make a real mode imaginary. At ζ = 0 the longitudinal modes have their shift for that direction. The moments make some equivalent directions unlike. Each line is only one of those, and its indices don't say which. Only the lowest and the highest modes are listed, and … stands for the rest.", "Wavevectors q are in the reciprocal axes of the conventional cell.", "The remaining notes are on the crystal's structure and ground state.", "In our tests on oxides of divalent Mn or Ni, the gap in r²SCAN with a U was mostly too narrow, by up to 1.8 eV.", "r²SCAN+U can choose the wrong magnetic order, or give one to a crystal that really has none."], "structure": {"cell": {"a": 16.363, "b": 5.412, "c": 9.879}, "sites": [["Cs", "4c", 0.0801, 0.25, 0.1531], ["Cs", "4c", 0.3867, 0.25, 0.0275], ["Mn", "4c", 0.3134, 0.25, 0.3896], ["P", "4c", 0.0847, 0.25, 0.7727], ["P", "4c", 0.2593, 0.25, 0.7267], ["O", "4c", 0.0141, 0.25, 0.6754], ["O", "4c", 0.1656, 0.25, 0.6719], ["O", "4c", 0.3102, 0.25, 0.5983], ["O", "8d", 0.0922, 0.0157, 0.8571], ["O", "8d", 0.229, 0.5164, 0.3102]], "relaxed_in": "r²SCAN+U (U = 1.7 eV on Mn)", "starting_structure": "a calculated one from the Materials Cloud three-dimensional crystals database, as copied in the data set Massive Atomic Diversity"}, "values": {"has_imaginary_modes": false, "highest_frequency_cm-1": 1208, "optical_frequencies_at_gamma_cm-1": [27, 31, 34, 40, 40, 42, 43, 47, 51, 53, 54, 54, 54, 56, 56, 56, 63, 64, 65, 66, 68, 70, 70, 70, 70, 71, 72, 72, 74, 74, 79, 80, 82, 82, 83, 95, 95, 104, 105, 106, 107, 115, 115, 138, 138, 139, 140, 154, 159, 181, 182, 185, 185, 196, 196, 208, 209, 229, 233, 234, 237, 244, 244, 245, 247, 278, 280, 282, 284, 308, 309, 309, 310, 315, 318, 319, 320, 323, 331, 333, 333, 446, 446, 448, 449, 472, 474, 476, 479, 496, 497, 499, 501, 502, 502, 502, 503, 551, 553, 555, 556, 556, 556, 565, 590, 610, 611, 612, 612, 731, 733, 734, 734, 863, 864, 873, 906, 988, 988, 989, 989, 1036, 1037, 1037, 1038, 1076, 1077, 1077, 1078, 1092, 1093, 1094, 1094, 1116, 1116, 1141, 1148, 1176, 1181, 1189, 1200], "highest_longitudinal_frequency_at_gamma_cm-1": 1208, "frequencies_at_zone_boundary_cm-1": {"q = (1/2, 0, 0)": [16, 16, 19, 19, 35, 35, 37, 37, 46, 46, 48, 48, 51, 51, 53, 53, 57, 57, 58, 58, 58, 58, 69, 69, 69, 69, 69, 69, 72, 72, 74, 74, 77, 77, 83, 83, 93, 93, 96, 96, 105, 105, 107, 107, 116, 116, 138, 138, 140, 140, 158, 158, 181, 181, 185, 185, 196, 196, 208, 208, 233, 233, 239, 239, 244, 244, 246, 246, 279, 279, 283, 283, 309, 309, 309, 309, 316, 316, 321, 321, 327, 327, 333, 333, 446, 446, 448, 448, 473, 473, 478, 478, 498, 498, 499, 499, 502, 502, 502, 502, 556, 556, 556, 556, 559, 559, 590, 590, 611, 611, 612, 612, 732, 732, 734, 734, 868, 868, 907, 907, 988, 988, 989, 989, 1037, 1037, 1038, 1038, 1077, 1077, 1078, 1078, 1093, 1093, 1094, 1094, 1116, 1116, 1153, 1153, 1180, 1180, 1196, 1196], "q = (0, 0, 1/2)": [25, 25, 28, 28, 33, 33, 35, 35, 36, 36, 43, 43, 53, 53, 54, 54, 59, 59, 61, 61, 64, 64, 65, 65, 68, 68, 71, 71, 76, 76, 76, 76, 82, 82, 88, 88, 92, 92, 92, 92, 103, 103, 105, 105, 130, 130, 138, 138, 138, 138, 140, 140, 183, 183, 183, 183, 203, 203, 208, 208, 232, 232, 233, 233, 244, 244, 245, 245, 287, 287, 293, 293, 308, 308, 309, 309, 318, 318, 321, 321, 326, 326, 332, 332, 447, 447, 448, 448, 474, 474, 478, 478, 496, 496, 500, 500, 502, 502, 502, 502, 551, 551, 556, 556, 556, 556, 576, 576, 610, 610, 612, 612, 733, 733, 739, 739, 863, 863, 882, 882, 988, 988, 988, 988, 1038, 1038, 1039, 1039, 1077, 1077, 1078, 1078, 1093, 1093, 1094, 1094, 1135, 1135, 1144, 1144, 1184, 1184, 1205, 1205], "q = (1/2, 0, 1/2)": [27, 27, 31, 31, 32, 32, 35, 35, 40, 40, 45, 45, 51, 51, 53, 53, 58, 58, 60, 60, 61, 61, 65, 65, 70, 70, 72, 72, 73, 73, 76, 76, 85, 85, 86, 86, 92, 92, 92, 92, 104, 104, 106, 106, 133, 133, 134, 134, 139, 139, 139, 139, 183, 183, 183, 183, 203, 203, 208, 208, 232, 232, 233, 233, 245, 245, 245, 245, 289, 289, 290, 290, 309, 309, 309, 309, 319, 319, 321, 321, 327, 327, 328, 328, 447, 447, 447, 447, 474, 474, 478, 478, 498, 498, 499, 499, 502, 502, 502, 502, 556, 556, 556, 556, 560, 560, 571, 571, 611, 611, 611, 611, 733, 733, 737, 737, 870, 870, 877, 877, 988, 988, 988, 988, 1038, 1038, 1039, 1039, 1077, 1077, 1078, 1078, 1093, 1093, 1094, 1094, 1136, 1136, 1142, 1142, 1192, 1192, 1197, 1197], "q = (0, 1/2, 1/2)": [39, 39, 40, 40, 41, 41, 44, 44, 53, 53, 54, 54, 56, 56, 57, 57, 57, 57, 60, 60, 68, 68, 69, 69, 76, 76, 78, 78, 81, 81, 83, 83, 84, 84, 86, 86, 127, 127, 131, 131, 143, 143, 143, 143, 146, 146, 146, 146, 181, 181, 183, 183, 185, 185, 188, 188, 225, 225, 227, 227, 228, 228, 230, 230, 248, 248, 248, 248, 274, 274, 274, 274, 307, 307, 308, 308, 321, 321, 322, 322, 328, 328, 332, 332, 454, 454, 459, 459, 468, 468, 470, 470, 490, 490, 490, 490, 514, 514, 521, 521, 543, 543, 550, 550, 563, 563, 566, 566, 606, 606, 607, 607, 727, 727, 728, 728, 853, 853, 858, 858, 980, 980, 981, 981, 1027, 1027, 1027, 1027, 1105, 1105, 1106, 1106, 1108, 1108, 1112, 1112, 1157, 1157, 1158, 1158, 1175, 1175, 1184, 1184], "q = (0, 1/2, 0)": [39, 39, 46, 46, 46, 46, 50, 50, 54, 54, 55, 55, 58, 58, 58, 58, 60, 60, 61, 61, 62, 62, 63, 63, 71, 71, 76, 76, 80, 80, 82, 82, 99, 99, 100, 100, 114, 114, 122, 122, 143, 143, 143, 143, 146, 146, 148, 148, 180, 180, 182, 182, 185, 185, 187, 187, 221, 221, 222, 222, 228, 228, 231, 231, 251, 251, 252, 252, 273, 273, 274, 274, 308, 308, 308, 308, 321, 321, 322, 322, 328, 328, 332, 332, 454, 454, 459, 459, 468, 468, 469, 469, 490, 490, 490, 490, 514, 514, 521, 521, 543, 543, 550, 550, 564, 564, 567, 567, 606, 606, 607, 607, 726, 726, 728, 728, 853, 853, 858, 858, 980, 980, 981, 981, 1027, 1027, 1027, 1027, 1106, 1106, 1107, 1107, 1111, 1111, 1112, 1112, 1157, 1157, 1160, 1160, 1173, 1173, 1181, 1181], "q = (1/2, 1/2, 1/2)": [40, 40, 40, 40, 43, 43, 43, 43, 53, 53, 53, 53, 56, 56, 56, 56, 59, 59, 59, 59, 69, 69, 69, 69, 78, 78, 78, 78, 80, 80, 80, 80, 85, 85, 85, 85, 129, 129, 129, 129, 143, 143, 143, 143, 146, 146, 146, 146, 182, 182, 182, 182, 186, 186, 186, 186, 227, 227, 227, 227, 229, 229, 229, 229, 248, 248, 248, 248, 274, 274, 274, 274, 308, 308, 308, 308, 321, 321, 321, 321, 330, 330, 330, 330, 457, 457, 457, 457, 469, 469, 469, 469, 490, 490, 490, 490, 518, 518, 518, 518, 547, 547, 547, 547, 565, 565, 565, 565, 606, 606, 606, 606, 727, 727, 727, 727, 856, 856, 856, 856, 980, 980, 980, 980, 1027, 1027, 1027, 1027, 1105, 1105, 1105, 1105, 1110, 1110, 1110, 1110, 1157, 1157, 1157, 1157, 1180, 1180, 1180, 1180], "q = (1/2, 1/2, 0)": [43, 43, 43, 43, 48, 48, 48, 48, 55, 55, 55, 55, 58, 58, 58, 58, 60, 60, 60, 60, 63, 63, 63, 63, 74, 74, 74, 74, 81, 81, 81, 81, 100, 100, 100, 100, 118, 118, 118, 118, 143, 143, 143, 143, 147, 147, 147, 147, 181, 181, 181, 181, 186, 186, 186, 186, 222, 222, 222, 222, 230, 230, 230, 230, 252, 252, 252, 252, 274, 274, 274, 274, 308, 308, 308, 308, 322, 322, 322, 322, 330, 330, 330, 330, 457, 457, 457, 457, 468, 468, 468, 468, 490, 490, 490, 490, 518, 518, 518, 518, 547, 547, 547, 547, 565, 565, 565, 565, 607, 607, 607, 607, 727, 727, 727, 727, 856, 856, 856, 856, 980, 980, 980, 980, 1027, 1027, 1027, 1027, 1106, 1106, 1107, 1107, 1111, 1111, 1111, 1111, 1158, 1158, 1158, 1158, 1177, 1177, 1177, 1177]}, "dispersion_cm-1": {"(ζ, 0, 0)": {"ζ = 0": [0, 0, 0, 27, 31, 34, 40, 41, 42, 43, 47, 51, 53, 54, 54, 55, 56, "…", 1159, 1176, 1181, 1191, 1200], "ζ = 1/4*": [8, 9, 18, 23, 29, 34, 41, 41, 43, 47, 47, 49, 51, 52, 53, "…", 1157, 1177, 1181, 1193, 1199], "ζ = 1/2": [16, 16, 19, 19, 35, 35, 37, 37, 46, 46, 48, 48, 51, 51, 53, 53, 57, 57, 58, 58, 58, 58, 69, 69, 69, 69, 69, 69, 72, 72, "…", 1094, 1094, 1116, 1116, 1153, 1153, 1180, 1180, 1196, 1196]}, "(0, ζ, 0)": {"ζ = 0": [0, 0, 0, 27, 31, 34, 40, 40, 42, 43, 47, 51, 53, 54, 54, 55, 56, "…", 1163, 1176, 1181, 1189, 1200], "ζ = 1/4*": [19, 29, 35, 41, 41, 42, 49, 50, 51, 52, 53, 54, 55, 56, 56, "…", 1164, 1175, 1177, 1182, 1188], "ζ = 1/2": [39, 39, 46, 46, 46, 46, 50, 50, 54, 54, 55, 55, 58, 58, 58, 58, 60, 60, 61, 61, 62, 62, 63, 63, 71, 71, 76, 76, "…", 1112, 1157, 1157, 1160, 1160, 1173, 1173, 1181, 1181]}, "(0, 0, ζ)": {"ζ = 0": [0, 0, 0, 27, 31, 34, 40, 40, 42, 43, 47, 51, 53, 54, 54, 55, 56, "…", 1148, 1176, 1189, 1200, 1208], "ζ = 1/4*": [15, 16, 26, 28, 32, 33, 36, 38, 39, 39, 43, 49, 51, 51, 54, "…", 1147, 1178, 1188, 1202, 1207], "ζ = 1/2": [25, 25, 28, 28, 33, 33, 35, 35, 36, 36, 43, 43, 53, 53, 54, 54, 59, 59, 61, 61, 64, 64, 65, 65, 68, 68, 71, 71, 76, 76, "…", 1094, 1094, 1135, 1135, 1144, 1144, 1184, 1184, 1205, 1205]}}, "density_of_states": {"bin_width_cm-1": 100, "percent_of_modes": [26, 14, 11, 8, 8, 8, 3, 3, 3, 3, 5, 9, 0]}, "mean_frequency_cm-1": 417, "mean_frequency_by_element_cm-1": {"Cs": 61, "Mn": 197, "P": 632, "O": 488}, "debye_temperature_of_the_mean_frequency_K": 799, "widest_gap_cm-1": 113, "branch_groups": [{"branches": 56, "range_cm-1": [0, 189], "kinetic_energy_percent": {"Cs": 43, "O": 38}}, {"branches": 16, "range_cm-1": [196, 297], "kinetic_energy_percent": {"O": 56, "Mn": 36}}, {"branches": 12, "range_cm-1": [307, 334], "kinetic_energy_percent": {"O": 86, "P": 10}}, {"branches": 4, "range_cm-1": [446, 459], "kinetic_energy_percent": {"O": 95}}, {"branches": 4, "range_cm-1": [467, 480], "kinetic_energy_percent": {"O": 85, "P": 14}}, {"branches": 8, "range_cm-1": [490, 521], "kinetic_energy_percent": {"O": 73, "P": 26}}, {"branches": 8, "range_cm-1": [543, 591], "kinetic_energy_percent": {"O": 69, "P": 30}}, {"branches": 4, "range_cm-1": [606, 613], "kinetic_energy_percent": {"O": 78, "P": 21}}, {"branches": 4, "range_cm-1": [725, 740], "kinetic_energy_percent": {"O": 54, "P": 46}}, {"branches": 4, "range_cm-1": [853, 907], "kinetic_energy_percent": {"O": 80, "P": 20}}, {"branches": 4, "range_cm-1": [980, 989], "kinetic_energy_percent": {"O": 98}}, {"branches": 4, "range_cm-1": [1027, 1040], "kinetic_energy_percent": {"O": 82, "P": 17}}, {"branches": 12, "range_cm-1": [1076, 1164], "kinetic_energy_percent": {"O": 56, "P": 43}}, {"branches": 4, "range_cm-1": [1172, 1208], "kinetic_energy_percent": {"O": 56, "P": 43}}], "zero_point_energy_meV_per_atom": 77.5, "vibrational_free_energy_meV_per_atom": {"50 K": 77, "100 K": 73, "200 K": 58, "298 K": 36, "600 K": -65, "1000 K": -251}, "vibrational_entropy_J_per_K_mol_atoms": {"50 K": 4.2, "100 K": 9.7, "200 K": 18.2, "298 K": 24.7, "600 K": 38.7, "1000 K": 50.5}, "isochoric_heat_capacity_J_per_K_mol_atoms": {"50 K": 6.0, "100 K": 10.0, "200 K": 14.8, "298 K": 17.7, "600 K": 22.0, "1000 K": 23.7}, "isochoric_specific_heat_at_298_K_J_per_g_K": 0.429, "mean_on_site_force_constant_N_per_m": {"Cs": 34, "Mn": 154, "P": 1014, "O": 340}, "rms_displacement_along_one_axis_at_298_K_Å": {"Cs": 0.146, "Mn": 0.11, "P": 0.113, "O": 0.154}, "rms_displacement_along_one_axis_at_0_K_Å": {"Cs": 0.048, "Mn": 0.046, "P": 0.046, "O": 0.069}, "rms_displacement_by_axis_at_298_K_Å": {"Cs": {"a": 0.149, "b": 0.145, "c": 0.145}, "Mn": {"a": 0.125, "b": 0.09, "c": 0.113}, "P": {"a": 0.118, "b": 0.097, "c": 0.122}, "O": {"a": 0.142, "b": 0.152, "c": 0.167}}}, "ground_state": {"method": "r²SCAN+U", "program": "dft", "energy_above_hull_meV_per_atom": 0, "magnetic_order": "antiferromagnetic"}, "notes_on_the_results": {"notes": ["The zone's boundary is listed only where a wave doubles the cell. The softest mode there has 53% of its kinetic energy on Cs, 25% on O and 11% on P, and moves the atoms mostly along b. O moves furthest.", "The forces are those of its calculated antiferromagnetic order at 0 K."]}, "run_times": {"this_property": ["r²SCAN+U single point, 325 runs (spin-polarised): from 70 s (96 atoms, 16 k-points) to 22 min (192 atoms, 8 k-points) on 16 vCPUs, summing to 35 h.", "PBEsol+U single point, 2 runs (96 atoms, spin-polarised): 55 s (8 k-points) and 68 s (24 k-points) on 16 vCPUs (Intel Xeon).", "PBEsol+U relaxation (96 atoms, 8 k-points, spin-polarised, 7 steps): 81 s on 16 vCPUs (Intel Xeon).", "PBEsol+U single point with band energies, 2 runs (96 atoms, 24 k-points, spin-polarised): 99 s (bands at 6 k-points) and 3.3 min (bands at 38 k-points) on 16 vCPUs (Intel Xeon).", "PBEsol+U DFPT permittivity and Born charges with their ground state (96 atoms, 8 k-points, further k-points of its own for the field's response, spin-polarised): 6.8 min on 16 vCPUs (Intel Xeon).", "phonopy, phonon spectrum and thermal properties from given force constants (48 atoms): 13 s on 4 vCPUs (AMD EPYC).", "phonopy, phonon density of states from given force constants (48 atoms): 4 s on 4 vCPUs (AMD EPYC).", "phonopy, phonon dispersion from given force constants (48 atoms): 2 s on 4 vCPUs (AMD EPYC).", "Together these used 560 vCPU-hours."]}}